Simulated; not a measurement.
{"material": "amorphous Ba₀.₈La₀.₂O₁.₁ on GaN", "family": "amorphous insulators on GaN and silicon carbide", "design": {"channel": "GaN", "host": "Ba", "guest": "La", "share": 0.2, "nitrogen": 0}, "what": "one cell of amorphous Ba₀.₈La₀.₂O₁.₁", "formula": "Ba32La8O44", "method": "Quenched from the melt with the learned potential PET-MAD, which also gave the vibrations, and relaxed with its cell in r²SCAN (our DFT code). The gap with vibrations is from one snapshot, so its difference from the gap at rest is noisy. A gap is at Γ. It passes over one filled level for every 20 anions, and up to as many empty ones that are spread over fewer than ten atoms. Our DFT code is version 0.2.0, and VASP is version 6.6.1, in our patched build r10. PET-MAD gives forces in two ways, as the gradient of its energy and by a quicker direct prediction, which needn't agree with it. This cell was quenched with the gradient, and the glasses in the method's own check against measurements with the direct forces. The optical permittivity is from r²SCAN in VASP.", "check_against_measurements": {"summary": "Barriers for holes were compared with 18 photoemission values from three groups, mostly of simple oxides on GaN. A change of insulator within one group's values was 0.63 eV off, against 1.03 eV for predicting no change, but among the metal oxides alone it was hardly better than predicting no change. Barriers for electrons failed the same check (1.6 eV off, no better than no change), and oxynitrides, the interface's own dipole and the other properties are unchecked.", "properties": {"barrier for holes": {"bar": "missed, with an error in a change of 0.63 eV, where 0.5 was allowed and predicting no change gives 1.03", "least_change_taken_as_resolved": "0.65 eV"}}, "failed": {"barrier for electrons": "an error in a change of 1.63 eV, against a bar of 0.50 and 1.60 for predicting no change"}}, "known_limit": "Against 12 measured cases on GaN and SiC, ten of this method's conduction edges were within about 0.8 eV, as often high as low. MgO's was about 3 eV too low, and that of an oxide of Al and Ti 1.5 eV too high. So a change in the barrier for electrons between insulators was no better than predicting none.", "caveats": ["By our own rule, a cell is partly crystallised if its cations' strongest Bragg peak is over half a perfect crystal's. Glassy ones have 0.15 to 0.4 of it, and some lie between.", "The hybrid's gaps of these glasses can miss those of real films by about 2 eV either way. Silica's is 9.9 eV against a measured 8.9 (Afanas'ev and Stesmans, 2000), and MgO's barriers on GaN are 2.3 eV for holes and 0.1 for electrons, against a measured 1.2 and 2.8 (Supardan and colleagues, 2019)."], "quench_ps": 13.8, "partly_crystallised": false, "density_g_cm3": 5.153, "optical_permittivity_zz": 3.648, "gap_ev": {"r2scan": 2.398, "hse06": 3.245, "dielectric_dependent_pbe0": 4.149, "dielectric_dependent_pbe0_with_vibrations": 3.935}, "cations": {"Ba": {"anions_around": 4.969, "median_bond_angstrom": 2.666}, "La": {"anions_around": 4.875, "median_bond_angstrom": 2.363}}, "largest_force_left_ev_angstrom": 0.216, "structure_from_learned_potential": {"lattice_angstrom": [[12.565, 0.0, 0.0], [0.0, 12.565, 0.0], [0.0, 0.0, 12.565]], "sites_fractional": [["O", 0.5764, 0.9945, 0.1089], ["La", 0.4824, 0.04, 0.9293], ["O", 0.3685, 0.0376, 0.7709], ["Ba", 0.2588, 0.3384, 0.54], ["O", 0.8115, 0.0138, 0.392], ["O", 0.9489, 0.4114, 0.1877], ["Ba", 0.0072, 0.2788, 0.0383], ["Ba", 0.4114, 0.9054, 0.2123], ["La", 0.0601, 0.4447, 0.3267], ["Ba", 0.1871, 0.7114, 0.1608], ["La", 0.9671, 0.8266, 0.9032], ["Ba", 0.1852, 0.0264, 0.0231], ["O", 0.097, 0.9417, 0.8301], ["Ba", 0.6357, 0.1235, 0.504], ["O", 0.5323, 0.0601, 0.3473], ["O", 0.0377, 0.8104, 0.077], ["Ba", 0.2628, 0.8546, 0.7662], ["O", 0.6421, 0.7119, 0.6096], ["O", 0.6055, 0.9392, 0.8529], ["Ba", 0.7648, 0.0649, 0.7793], ["O", 0.5212, 0.4499, 0.8468], ["O", 0.3498, 0.9102, 0.0049], ["La", 0.5117, 0.1707, 0.1896], ["O", 0.6917, 0.2105, 0.1585], ["Ba", 0.2233, 0.7609, 0.4473], ["Ba", 0.3937, 0.5694, 0.7101], ["O", 0.5432, 0.6897, 0.105], ["O", 0.1909, 0.2217, 0.9475], ["La", 0.6793, 0.9578, 0.2789], ["O", 0.7139, 0.4838, 0.0898], ["Ba", 0.1031, 0.1167, 0.7334], ["Ba", 0.6804, 0.824, 0.994], ["O", 0.8312, 0.7, 0.9057], ["Ba", 0.8946, 0.5578, 0.0401], ["O", 0.2685, 0.3993, 0.7284], ["O", 0.717, 0.3063, 0.4658], ["Ba", 0.5246, 0.38, 0.4153], ["La", 0.5166, 0.6908, 0.4625], ["O", 0.8496, 0.2215, 0.9264], ["O", 0.4442, 0.2454, 0.5607], ["O", 0.1961, 0.1353, 0.5448], ["Ba", 0.665, 0.2992, 0.9625], ["Ba", 0.3933, 0.7186, 0.9717], ["O", 0.3177, 0.1016, 0.1916], ["O", 0.5131, 0.7191, 0.8189], ["O", 0.1506, 0.6074, 0.325], ["O", 0.9964, 0.4431, 0.9221], ["Ba", 0.6836, 0.6049, 0.7972], ["O", 0.6394, 0.8068, 0.3722], ["Ba", 0.3633, 0.2536, 0.8276], ["Ba", 0.9146, 0.3474, 0.7634], ["O", 0.8013, 0.8579, 0.1788], ["O", 0.4686, 0.3581, 0.222], ["O", 0.1966, 0.326, 0.313], ["O", 0.6313, 0.5525, 0.3836], ["O", 0.924, 0.1635, 0.6642], ["Ba", 0.7591, 0.3675, 0.2499], ["Ba", 0.3742, 0.0588, 0.5672], ["O", 0.394, 0.8118, 0.5848], ["Ba", 0.9119, 0.195, 0.4769], ["Ba", 0.3456, 0.535, 0.2873], ["Ba", 0.1868, 0.4914, 0.8932], ["O", 0.8448, 0.9466, 0.9266], ["Ba", 0.8193, 0.0785, 0.072], ["Ba", 0.5118, 0.4919, 0.0539], ["O", 0.5975, 0.1828, 0.8104], ["Ba", 0.1762, 0.1089, 0.3254], ["O", 0.2894, 0.536, 0.0817], ["O", 0.9629, 0.3948, 0.4698], ["Ba", 0.7888, 0.4911, 0.5157], ["O", 0.1455, 0.8838, 0.3035], ["Ba", 0.7815, 0.8395, 0.5206], ["O", 0.016, 0.0687, 0.166], ["La", 0.5454, 0.8523, 0.6999], ["O", 0.2509, 0.6658, 0.8226], ["Ba", 0.6915, 0.6633, 0.2252], ["Ba", 0.5852, 0.3349, 0.6917], ["O", 0.405, 0.5321, 0.4958], ["O", 0.4646, 0.2156, 0.0128], ["La", 0.978, 0.9048, 0.2259], ["O", 0.3736, 0.7331, 0.3281], ["O", 0.758, 0.4435, 0.7034], ["Ba", 0.2894, 0.3037, 0.1227], ["O", 0.6746, 0.9622, 0.6176]]}, "structure_after_r2scan": {"lattice_angstrom": [[11.763, -0.527, -0.639], [-0.527, 13.018, 0.61], [-0.639, 0.61, 13.152]], "sites_fractional": [["O", 0.5674, 0.0065, 0.1006], ["La", 0.4362, 0.0198, 0.948], ["O", 0.2767, 0.0871, 0.8246], ["Ba", 0.226, 0.3546, 0.5573], ["O", 0.8138, 0.0176, 0.4285], ["O", 0.9703, 0.4135, 0.186], ["Ba", 0.9671, 0.2815, 0.0472], ["Ba", 0.399, 0.9212, 0.2363], ["La", 0.1057, 0.4438, 0.3127], ["Ba", 0.1952, 0.7383, 0.1306], ["La", 0.9563, 0.8421, 0.8893], ["Ba", 0.1929, 0.0832, 0.0473], ["O", 0.0036, 0.8939, 0.7229], ["Ba", 0.6381, 0.1207, 0.4911], ["O", 0.5509, 0.0484, 0.3297], ["O", 0.0139, 0.8037, 0.0724], ["Ba", 0.2203, 0.8333, 0.7347], ["O", 0.6594, 0.7082, 0.639], ["O", 0.4286, 0.8988, 0.8197], ["Ba", 0.7522, 0.0799, 0.7671], ["O", 0.5277, 0.4317, 0.8286], ["O", 0.3146, 0.9086, 0.045], ["La", 0.5318, 0.1674, 0.1724], ["O", 0.72, 0.2254, 0.121], ["Ba", 0.2464, 0.7304, 0.4293], ["Ba", 0.3879, 0.5607, 0.7184], ["O", 0.5357, 0.6879, 0.1256], ["O", 0.1714, 0.2806, 0.9819], ["La", 0.6985, 0.9378, 0.3118], ["O", 0.7365, 0.5483, 0.1054], ["Ba", 0.0814, 0.0838, 0.7063], ["Ba", 0.6928, 0.7775, 0.9967], ["O", 0.8401, 0.7031, 0.8997], ["Ba", 0.9275, 0.5746, 0.0485], ["O", 0.2208, 0.4204, 0.7342], ["O", 0.7209, 0.3059, 0.426], ["Ba", 0.5081, 0.3728, 0.3962], ["La", 0.562, 0.6615, 0.4826], ["O", 0.8315, 0.2084, 0.8985], ["O", 0.4506, 0.2132, 0.5249], ["O", 0.1515, 0.1636, 0.5407], ["Ba", 0.6459, 0.2825, 0.9293], ["Ba", 0.3891, 0.7375, 0.9638], ["O", 0.3266, 0.1291, 0.2031], ["O", 0.5491, 0.6836, 0.8612], ["O", 0.1899, 0.6063, 0.2888], ["O", 0.9484, 0.4496, 0.9224], ["Ba", 0.7208, 0.5762, 0.7882], ["O", 0.7037, 0.7881, 0.4131], ["Ba", 0.3239, 0.2784, 0.8554], ["Ba", 0.9317, 0.3364, 0.7657], ["O", 0.8011, 0.871, 0.1916], ["O", 0.5166, 0.3592, 0.1971], ["O", 0.2636, 0.3425, 0.3356], ["O", 0.6368, 0.5484, 0.3858], ["O", 0.8999, 0.1743, 0.651], ["Ba", 0.7518, 0.3756, 0.229], ["Ba", 0.4151, 0.0735, 0.6784], ["O", 0.3652, 0.7565, 0.623], ["Ba", 0.9359, 0.1961, 0.4683], ["Ba", 0.407, 0.5804, 0.2416], ["Ba", 0.1604, 0.5001, 0.8995], ["O", 0.8061, 0.9334, 0.9049], ["Ba", 0.7834, 0.0548, 0.0531], ["Ba", 0.5362, 0.5116, 0.0215], ["O", 0.5552, 0.1668, 0.7874], ["Ba", 0.2839, 0.1485, 0.3923], ["O", 0.3168, 0.5363, 0.0599], ["O", 0.0237, 0.4005, 0.4621], ["Ba", 0.8205, 0.4608, 0.4972], ["O", 0.1786, 0.8585, 0.2774], ["Ba", 0.8067, 0.8681, 0.5809], ["O", 0.0018, 0.0622, 0.1247], ["La", 0.5365, 0.8125, 0.7124], ["O", 0.203, 0.6928, 0.8569], ["Ba", 0.7164, 0.6735, 0.246], ["Ba", 0.5661, 0.3484, 0.6625], ["O", 0.4492, 0.4987, 0.5536], ["O", 0.4478, 0.1918, 0.0045], ["La", 0.9981, 0.905, 0.2047], ["O", 0.4257, 0.7355, 0.3556], ["O", 0.768, 0.4292, 0.6749], ["Ba", 0.3013, 0.3342, 0.1402], ["O", 0.6284, 0.9618, 0.6367]]}, "run_times": ["r²SCAN and HSE06 on the channel's crystal in our DFT code (4 atoms): 11 s on 16 vCPUs (Intel Xeon).", "melt and quench of the insulator on the channel with PET-MAD, 10 runs (261 atoms): 665 to 2,372 s each on 16 vCPUs (AMD EPYC, Intel Xeon).", "r²SCAN relaxation of the stack in our DFT code, 10 runs (351 atoms): 612 to 1,919 s each on 16 vCPUs (Intel Xeon).", "melt, quench and vibrations of the glass with PET-MAD, on its energy's gradient, 6 runs (84 atoms): 1,985 to 2,162 s each on 4 vCPUs (AMD EPYC).", "r²SCAN relaxation of the glass in our DFT code, 6 runs (84 atoms): 263 to 929 s each on 16 vCPUs (AMD EPYC, Intel Xeon).", "levels of the glass in our DFT code, once with HSE06 and twice with dielectric-dependent PBE0, 6 runs (84 atoms): 376 to 564 s each on 16 vCPUs (Intel Xeon)."]}